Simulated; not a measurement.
{"title": "Co-reactant's ligand exchange, on β-Si₃N₄(0001) with 6.0 NH₂ and 6.0 NH per nm²: first Hf(NMe₂)₄ binds at N–H and loses NMe₂ as HNMe₂; and in this step NH₃ replaces the grafted group's NMe₂ with NH₂, releasing HNMe₂, helped by one NH₃ from the gas, which passes the proton on", "sort": "co-reactant's ligand exchange", "process": "Steps of this sort occur in a co-reactant's half-cycle of atomic layer deposition. These molecules and this surface are one of many combinations that were calculated for comparison, and need not be a working process.", "equation": "N–Hf(NMe₂)₃* + NH₃ + NH₃ → N–Hf(NH₂)(NMe₂)₂* + HNMe₂ + NH₃", "notation": "A star marks what is bound to the surface. The atoms before a grafted atom count the surface's hydrogens that its ligands have taken, and it may be bonded to more. NMe₂ is dimethylamido. Energies from the gas include the helping molecule's own adsorption.", "surface": "β-Si₃N₄(0001) with 6.0 NH₂ and 6.0 NH per nm², carrying the product of N–H* + Hf(NMe₂)₄ → N–Hf(NMe₂)₃* + HNMe₂. Its Hf atom is bonded to one NH and one NH₂ of the face's own", "molecules": ["Hf(NMe₂)₄, tetrakis(dimethylamido)hafnium (TDMAH)", "NH₃, ammonia", "HNMe₂, dimethylamine"], "series": [{"series": "on β-Si₃N₄(0001) with 6.0 NH₂ and 6.0 NH per nm²: first M(NMe₂)₄ binds at N–H and loses NMe₂ as HNMe₂; and in this step NH₃ replaces the grafted group's NMe₂ with NH₂, releasing HNMe₂, helped by one NH₃ from the gas, which passes the proton on", "what_changes": "the central atom M", "here": "Hf"}, {"series": "on β-Si₃N₄(0001) with 6.0 NH₂ and 6.0 NH per nm²: first HfL₄ binds at N–H and loses L as HL; and in this step NH₃ replaces the grafted group's L with NH₂, releasing HL, helped by one NH₃ from the gas, which passes the proton on", "what_changes": "the ligand L", "here": "NMe₂"}, {"series": "on β-Si₃N₄(0001) with 6.0 NH₂ and 6.0 NH per nm²: first a precursor of Hf binds at N–H and loses NMe₂ as HNMe₂; and in this step NH₃ replaces the grafted group's NMe₂ with NH₂, releasing HNMe₂, helped by one NH₃ from the gas, which passes the proton on", "what_changes": "the rest of the precursor", "here": "Hf(NMe₂)₄"}, {"series": "on β-Si₃N₄(0001) with 6.0 NH₂ and 6.0 NH per nm²: first Hf(NMe₂)₄ binds at N–H and loses NMe₂ as HNMe₂; and in this step NH₃ replaces the grafted group's NMe₂ with NH₂, releasing HNMe₂, with or without a helper, whose own adsorption counts in energies from the gas", "what_changes": "the helping molecule", "here": "one NH₃ from the gas, which passes the proton on"}], "method": {"slab": "The slab was cut from the bulk crystal, with five atomic planes. Its lowest layers are held at the bulk's places, and their cut bonds are capped with H. Its top was annealed with the learned potential PET-MAD-S 1.6, and r²SCAN+rVV10 then chose among several forms. The cell has r²SCAN+rVV10's own lattice constants. The crystal's own narrow channels run straight through the slab, to its held back. For this record DFT relaxed all but the 60 held atoms of the slab's 186 (HfSi₄₅C₆H₆₂N₇₂), in a periodic cell of 13.16 by 13.16 Å at 120° (1.50 nm²) that is 27.5 Å high.", "dft": "Plane-wave PAW DFT in our DFT code, with a cutoff of 510 eV (around which the plane waves fade out), the Γ point alone, Gaussian smearing of 0.01 eV and a dipole correction. Each gas is one molecule in a box, at the same cutoff. Structures were converged on r²SCAN+rVV10's own forces, to 0.03 eV/Å unless a doubt says otherwise, by our optimiser, in which a learned potential only chooses the next point. Each energy is then a single point with a search for lower electronic states, magnetic ones included. The values in HSE06-D3(BJ), rev-vdW-DF2, RPBE and ωB97M-V are such single points on r²SCAN+rVV10's structures, and not those methods' own minima or saddles. RPBE has no dispersion term, so can put a state that dispersion binds, as it does a large adsorbed molecule, far too high.", "search": "Paths were searched with the potential PET-MAD (PET-MAD-S 1.6, learned from r²SCAN without spin), with D3(BJ) added. From 3 choices of reacting atoms it relaxed 224 poses with the bonds half made, tried to climb from 33 of them to saddles, and drove the bonds from 20 other starts, and found 49 paths, repeats included. A second learned potential made 158 further searches for saddles and relaxed 200 poses of the adsorbed gas. 6 of the lowest paths were then tried in DFT. The record gives one that runs downhill from the gas if there is one, and otherwise the lowest, preferring those without side reactions. Each saddle has a negative curvature in DFT, and was followed down on both sides. A lower path, or another reaction altogether, may exist. Any barrier between the gas and the path's start wasn't searched for in DFT.", "zero_point_terms": "They are harmonic, from the vibrations of 16 atoms at and around the reacting bonds, with all the others held. Each is for r²SCAN+rVV10's own states, and needn't suit a method whose value is between others. None is given for a value whose free molecule isn't wholly among those atoms.", "warnings": "The optimiser's points go through the program's interface for dynamics, which can warn of a trajectory's energy whenever the search jumps to an unrelated structure. A real change of electronic state at a given structure shows against its single point, and is then listed as a doubt."}, "known_errors": ["This sort of step missed our check against measurements. Against 4 measured apparent activation energies, of silanes with silica's OH and of water with Al–CH₃, with zero-point terms added, r²SCAN+rVV10 was off by 0.27 eV on average (31% of their mean size), and too low in 2. On the same structures the error was 0.26 eV (30%) in HSE06-D3(BJ), 0.28 eV (33%) in rev-vdW-DF2, 0.48 eV (56%) in RPBE. Of 5 differences over 0.3 eV between those cases, r²SCAN+rVV10 had the right sign in 3, and was off by 0.45 eV (55%) on average. One reference was measured in supercritical CO₂, and one is our slope through two measured rates. No barrier of a metal precursor, or on a nitride, was checked. As a rough test of energies, one molecule's ligand exchanges in r²SCAN+rVV10 released this share of a whole cycle's measured heat, which includes the film's condensation: 72% for Al₂O₃.", "In 97 random steps of this kind, searched with one potential, a second search with twice the tries found a path more than 0.1 eV lower, or one with no barrier, in 16, where barriers averaged 0.9 eV. Three slower ones hadn't ended, and neither search can find a mechanism that wasn't among its routes.", "On our structures, mostly of non-metals, VASP's single points repeated 133 of r²SCAN+rVV10's barriers to 0.008 eV on average (1% of their mean size), and 159 reaction energies to 0.012 eV (1%). A finer k-mesh moved such values by under 0.01 eV on average (under 1%), and by 0.17 eV at most.", "Energies are electronic ones, extrapolated to no smearing, with no zero-point, thermal or entropy terms and no spin–orbit coupling. They hold for this slab and coverage, and the slab's size wasn't varied for this case."], "reacting_bonds": {"site_and_mechanism": "at the grafted Hf, with NH₃ passing the proton on", "bonds_to_form": ["H188–N191", "H192–N170", "Hf159–N187"], "bonds_to_break": ["N191–H192", "N187–H188"], "bonds_free_to_break_or_stay": ["Hf159–N170"]}, "outcome": "One saddle was found on the path. The path's largest rise is from the adsorbed complex to the products apart.", "values": [{"quantity": "barrier", "definition": "The energy of the saddle less that of the adsorbed complex. The path itself starts 0.20 eV above the latter, and no barrier between those two was calculated.", "eV": {"r²SCAN+rVV10": 1.1, "HSE06-D3(BJ)": 1.16, "rev-vdW-DF2": 1.08, "RPBE": 1.22, "ωB97M-V": 1.31}, "agreement": "The slab's 4 methods with dispersion span 0.23 eV, or 21% of r²SCAN+rVV10's value.", "zero_point_term_to_add_eV": {"r²SCAN+rVV10": -0.2}}, {"quantity": "saddle's energy from the gas", "definition": "The energy of the saddle less that of the reactants apart. It's negative where the saddle lies below the gas's level.", "eV": {"r²SCAN+rVV10": -0.02, "HSE06-D3(BJ)": 0.07, "rev-vdW-DF2": 0.08, "RPBE": 0.87, "ωB97M-V": 0.25}, "agreement": "The slab's 4 methods with dispersion lie on both sides of zero, and span 0.27 eV.", "zero_point_term_to_add_eV": {"r²SCAN+rVV10": -0.01}}, {"quantity": "reverse barrier", "definition": "The energy of the saddle less that of the path's end.", "eV": {"r²SCAN+rVV10": 0.52, "HSE06-D3(BJ)": 0.55, "rev-vdW-DF2": 0.48, "RPBE": 0.6, "ωB97M-V": 0.76}, "agreement": "The slab's 4 methods with dispersion span 0.28 eV, or 54% of r²SCAN+rVV10's value.", "zero_point_term_to_add_eV": {"r²SCAN+rVV10": -0.19}}, {"quantity": "largest rise", "definition": "Each method's own largest rise from one state to a later one, between the reactants and the products, among the states that it calculated. In r²SCAN+rVV10 it's from the adsorbed complex to the products apart.", "eV": {"r²SCAN+rVV10": 1.3, "HSE06-D3(BJ)": 1.19, "rev-vdW-DF2": 1.11, "RPBE": 1.22, "ωB97M-V": 1.31}, "agreement": "The slab's 4 methods with dispersion span 0.20 eV, or 15% of r²SCAN+rVV10's value."}, {"quantity": "adsorption energy", "definition": "The energy of the adsorbed complex less that of the reactants apart. It's negative where the gas binds. The value includes a change of the surface's own, in which N133–Hf159 parted. Only places near the reacting sites were searched.", "eV": {"r²SCAN+rVV10": -1.12, "HSE06-D3(BJ)": -1.09, "rev-vdW-DF2": -1.01, "RPBE": -0.35, "ωB97M-V": -1.05}, "agreement": "The slab's 4 methods with dispersion agree on the sign, and span 0.11 eV, or 10% of r²SCAN+rVV10's value. RPBE, without dispersion, has the same sign as r²SCAN+rVV10.", "zero_point_term_to_add_eV": {"r²SCAN+rVV10": 0.19}}, {"quantity": "reaction energy", "definition": "The energy of the products apart less that of the reactants apart. It's negative where the step releases energy. The surface after was relaxed from this path's end, and may not be in its lowest form.", "eV": {"r²SCAN+rVV10": 0.18, "HSE06-D3(BJ)": 0.1, "rev-vdW-DF2": 0.11, "RPBE": -0.51, "ωB97M-V": 0.23}, "agreement": "The slab's 4 methods with dispersion agree on the sign, and span 0.13 eV, or 72% of r²SCAN+rVV10's value. RPBE, without dispersion, has the opposite sign to r²SCAN+rVV10."}, {"quantity": "reaction energy to the lowest product found", "definition": "The same equation's energy, to the lowest product of a separate search over sites and conformers, which a learned potential proposed and DFT relaxed. No path to that product was calculated. This case's series take this value. Its route or site, before it relaxed: at the grafted Hf, with NH₃ passing the proton on. In it Hf159 is bonded to N170, N161, N187, N151 and N133; N187 is bonded to H189, H190 and Hf159. It's the lower of the two in r²SCAN+rVV10, but in RPBE the product of the plain reaction energy lies lower.", "eV": {"r²SCAN+rVV10": -0.05, "HSE06-D3(BJ)": -0.05, "rev-vdW-DF2": -0.05, "RPBE": -0.39, "ωB97M-V": -0.04}, "agreement": "The slab's 4 methods with dispersion agree on the sign, and span 0.01 eV. RPBE, without dispersion, has the same sign as r²SCAN+rVV10."}, {"quantity": "reaction energy before anything leaves", "definition": "The energy of the path's end less that of the reactants apart.", "eV": {"r²SCAN+rVV10": -0.54, "HSE06-D3(BJ)": -0.49, "rev-vdW-DF2": -0.41, "RPBE": 0.28, "ωB97M-V": -0.5}, "agreement": "The slab's 4 methods with dispersion agree on the sign, and span 0.13 eV, or 24% of r²SCAN+rVV10's value. RPBE, without dispersion, has the opposite sign to r²SCAN+rVV10.", "zero_point_term_to_add_eV": {"r²SCAN+rVV10": 0.18}}, {"quantity": "desorption energy of what leaves", "definition": "The energy of the products apart less that of the path's end. It includes the surface's relaxation afterwards, and no barrier to it was searched for.", "eV": {"r²SCAN+rVV10": 0.71, "HSE06-D3(BJ)": 0.59, "rev-vdW-DF2": 0.52, "RPBE": -0.79, "ωB97M-V": 0.73}, "agreement": "The slab's 4 methods with dispersion agree on the sign, and span 0.21 eV, or 30% of r²SCAN+rVV10's value. RPBE, without dispersion, has the opposite sign to r²SCAN+rVV10."}], "rate_constants": {"about": "log₁₀ of rates in s⁻¹ over one saddle at one site, by harmonic transition-state theory. Each takes its method's energies, and r²SCAN+rVV10's quantum vibrations of the atoms that the zero-point terms cover, with those under 50 cm⁻¹ raised to that. The spread is that of the methods with dispersion. It isn't the whole error, since tunnelling, other paths, anharmonic motion and the other atoms' entropy are left out. None is given where a barrier is too low for the theory, or from a molecule that the method binds by under 3kT. They haven't been checked against measurements, and aren't rates of growth or etching.", "tables": [{"of": "From the adsorbed complex over the saddle. The molecule can desorb instead, so this doesn't rank gases by how readily they react. The products lie above this saddle, so the whole step can be far slower.", "rates": [{"celsius": 100, "log10_per_second": {"r²SCAN+rVV10": -0.4, "HSE06-D3(BJ)": -1.1, "rev-vdW-DF2": 0.0, "RPBE": -1.9, "ωB97M-V": -3.1}, "spread_in_decades": 3.1}, {"celsius": 200, "log10_per_second": {"r²SCAN+rVV10": 2.1, "HSE06-D3(BJ)": 1.6, "rev-vdW-DF2": 2.4, "RPBE": 0.9, "ωB97M-V": 0.0}, "spread_in_decades": 2.4}, {"celsius": 300, "log10_per_second": {"r²SCAN+rVV10": 3.8, "HSE06-D3(BJ)": 3.3, "rev-vdW-DF2": 4.0, "RPBE": 2.8, "ωB97M-V": 2.0}, "spread_in_decades": 2.0}, {"celsius": 400, "log10_per_second": {"r²SCAN+rVV10": 4.9, "HSE06-D3(BJ)": 4.5, "rev-vdW-DF2": 5.1, "RPBE": null, "ωB97M-V": 3.4}, "spread_in_decades": 1.7}]}, {"of": "Backwards from the path's end over the saddle. The molecule can desorb instead, so this doesn't rank gases by how readily they react.", "rates": [{"celsius": 100, "log10_per_second": {"r²SCAN+rVV10": 7.5, "HSE06-D3(BJ)": 7.0, "rev-vdW-DF2": 7.9, "RPBE": null, "ωB97M-V": 4.3}, "spread_in_decades": 3.6}, {"celsius": 200, "log10_per_second": {"r²SCAN+rVV10": 8.3, "HSE06-D3(BJ)": 8.0, "rev-vdW-DF2": 8.7, "RPBE": null, "ωB97M-V": 5.8}, "spread_in_decades": 2.9}, {"celsius": 300, "log10_per_second": {"r²SCAN+rVV10": 8.9, "HSE06-D3(BJ)": 8.6, "rev-vdW-DF2": 9.2, "RPBE": null, "ωB97M-V": 6.8}, "spread_in_decades": 2.4}, {"celsius": 400, "log10_per_second": {"r²SCAN+rVV10": 9.3, "HSE06-D3(BJ)": 9.1, "rev-vdW-DF2": 9.6, "RPBE": null, "ωB97M-V": 7.6}, "spread_in_decades": 2.0}]}]}, "states": {"about": "All of these are r²SCAN+rVV10's, unless a key names another method. An atom's number is its place in the cell, and a bonded neighbour is any atom within about 1.3 times the sum of the covalent radii, which at a saddle can be a mere contact. Energies count from the surface before the step, with any arriving gas far away. An imaginary wavenumber is from DFT's curvature along a direction that the optimiser's model gave, so its size is a lower limit. Stiff vibrations are the harmonic ones above 1300 cm⁻¹, of the atoms around the reacting bonds alone. A slab's gap and edges are those of the whole thin slab at its k-points, surface states and underside included, so they aren't the material's own. Where a molecule has no bound empty level, its LUMO is a state of its box. The dipole is the whole cell's, and is positive where its positive end is on top.", "in_order": [{"state": "the surface before the step", "is": "a minimum", "lengths_Å": {"Hf159–N170": 2.06}, "bonded_neighbours_Å": {"Hf159": "N161 2.06, N170 2.06, N151 2.12, N179 2.12, N133 2.62", "N170": "C169 1.44, C171 1.45, Hf159 2.06"}, "bader_charges_e": {"Hf159": 2.48, "N170": -1.23}, "gap_eV": {"r²SCAN+rVV10": 3.32, "HSE06-D3(BJ)": 3.87}, "band_edges_from_the_vacuum_eV": {"r²SCAN+rVV10": {"highest_filled": -4.29, "lowest_empty": -0.98}, "HSE06-D3(BJ)": {"highest_filled": -4.89, "lowest_empty": -1.02}}, "dipole_e_Å": 0.28}, {"state": "the first arriving gas", "is": "a molecule of NH₃", "lengths_Å": {"N187–H188": 1.01}, "stiff_vibrations_per_cm": [1669, 1671, 3472, 3592, 3593], "bonded_neighbours_Å": {"N187": "H189 1.01, H188 1.01, H190 1.01", "H188": "N187 1.01"}, "bader_charges_e": {"N187": -1.05, "H188": 0.35}, "homo_lumo_gap_eV": {"r²SCAN+rVV10": 6.23, "HSE06-D3(BJ)": 6.76}}, {"state": "the second arriving gas", "is": "a molecule of NH₃", "lengths_Å": {"N191–H192": 1.01}, "stiff_vibrations_per_cm": [1669, 1671, 3472, 3592, 3593], "bonded_neighbours_Å": {"N191": "H193 1.01, H192 1.01, H194 1.01", "H192": "N191 1.01"}, "bader_charges_e": {"N191": -1.05, "H192": 0.35}, "homo_lumo_gap_eV": {"r²SCAN+rVV10": 6.23, "HSE06-D3(BJ)": 6.76}}, {"state": "the adsorbed complex", "is": "a minimum off the path, the lowest that was found with the gas whole, which may lie at another site", "energy_eV": -1.12, "lengths_Å": {"H188–N191": 2.1, "N191–H192": 1.02, "N187–H188": 1.03, "N187–Hf159": 2.44, "H188–Hf159": 2.92}, "bonded_neighbours_Å": {"Hf159": "N170 2.07, N161 2.08, N151 2.08, N179 2.09, N187 2.44", "N187": "H189 1.02, H190 1.02, H188 1.03, Hf159 2.44", "H188": "N187 1.03", "N191": "H194 1.01, H193 1.01, H192 1.02", "H192": "N191 1.02"}, "bader_charges_e": {"Hf159": 2.49, "N187": -1.21, "H188": 0.42, "N191": -1.1, "H192": 0.39, "sum over the atoms from the gas": 0.01}, "gap_eV": {"r²SCAN+rVV10": 3.59, "HSE06-D3(BJ)": 4.08}, "dipole_e_Å": 0.7, "other_bonds_since_the_reactants": "N133–Hf159 parted"}, {"state": "the path's start", "is": "a minimum", "energy_eV": -0.92, "lengths_Å": {"H188–N191": 2.14, "H192–N170": 2.22, "Hf159–N187": 2.41, "N191–H192": 1.02, "N187–H188": 1.02, "Hf159–N170": 2.1}, "other_bonds_since_the_reactants": "N133–Hf159 parted"}, {"state": "the saddle", "is": "a saddle", "energy_eV": -0.02, "lengths_Å": {"H188–N191": 1.36, "H192–N170": 1.17, "Hf159–N187": 2.28, "N191–H192": 1.45, "N187–H188": 1.24, "Hf159–N170": 2.26}, "angles_deg": {"H192–N191–H188": 79, "N187–H188–N191": 162, "N191–H192–N170": 170, "Hf159–N170–H192": 107, "H188–N187–Hf159": 110, "N170–Hf159–N187": 76}, "imaginary_wavenumber_per_cm": 1067, "bonded_neighbours_Å": {"Hf159": "N151 2.06, N161 2.07, N179 2.09, N170 2.26, N187 2.28", "N170": "H192 1.17, C171 1.46, C169 1.46, Hf159 2.26", "N187": "H190 1.02, H189 1.02, H188 1.24, Hf159 2.28", "H188": "N187 1.24", "N191": "H193 1.01, H194 1.01", "H192": "N170 1.17"}, "bader_charges_e": {"Hf159": 2.5, "N170": -1.2, "N187": -1.33, "H188": 0.5, "N191": -1.23, "H192": 0.5}, "gap_eV": {"r²SCAN+rVV10": 3.69, "HSE06-D3(BJ)": 4.24}, "dipole_e_Å": 0.51, "other_bonds_since_the_reactants": "N133–Hf159 parted"}, {"state": "the path's end", "is": "a minimum", "energy_eV": -0.54, "lengths_Å": {"H188–N191": 1.03, "H192–N170": 1.03, "Hf159–N187": 2.14, "N191–H192": 1.99, "N187–H188": 2.1, "Hf159–N170": 2.37}, "bonded_neighbours_Å": {"Hf159": "N151 2.06, N161 2.08, N179 2.12, N187 2.14, N170 2.37", "N170": "H192 1.03, C171 1.47, C169 1.47, Hf159 2.37", "N187": "H189 1.02, H190 1.02, Hf159 2.14", "H188": "N191 1.03", "N191": "H193 1.01, H194 1.01, H188 1.03", "H192": "N170 1.03"}, "bader_charges_e": {"Hf159": 2.5, "N170": -1.14, "N187": -1.37, "H188": 0.42, "N191": -1.13, "H192": 0.44}, "gap_eV": {"r²SCAN+rVV10": 3.47, "HSE06-D3(BJ)": 3.94}, "dipole_e_Å": 0.85, "other_bonds_since_the_reactants": "N133–Hf159 parted"}, {"state": "the surface after the step", "is": "a minimum", "lengths_Å": {"Hf159–N187": 2.04}, "stiff_vibrations_per_cm": [1548, 3478, 3599], "bonded_neighbours_Å": {"Hf159": "N179 2.02, N151 2.03, N187 2.04, N161 2.06, C180 2.84", "N187": "H189 1.01, H190 1.02, Hf159 2.04"}, "bader_charges_e": {"Hf159": 2.44, "N187": -1.37}, "gap_eV": {"r²SCAN+rVV10": 3.62, "HSE06-D3(BJ)": 4.13}, "band_edges_from_the_vacuum_eV": {"r²SCAN+rVV10": {"highest_filled": -4.3, "lowest_empty": -0.67}, "HSE06-D3(BJ)": {"highest_filled": -4.89, "lowest_empty": -0.76}}, "dipole_e_Å": 0.72, "other_bonds_since_the_reactants": "N133–Hf159 parted"}, {"state": "the first leaving gas", "is": "a molecule of C₂H₇N", "lengths_Å": {"H192–N170": 1.01}, "stiff_vibrations_per_cm": [1477, 3516], "bonded_neighbours_Å": {"N170": "H192 1.01, C171 1.45, C169 1.45", "H192": "N170 1.01"}, "bader_charges_e": {"N170": -1.03, "H192": 0.34}, "homo_lumo_gap_eV": {"r²SCAN+rVV10": 5.15, "HSE06-D3(BJ)": 5.61}}, {"state": "the second leaving gas", "is": "a molecule of NH₃", "lengths_Å": {"H188–N191": 1.01}, "stiff_vibrations_per_cm": [1669, 1671, 3475, 3592, 3594], "bonded_neighbours_Å": {"H188": "N191 1.01", "N191": "H193 1.01, H194 1.01, H188 1.01"}, "bader_charges_e": {"H188": 0.35, "N191": -1.05}, "homo_lumo_gap_eV": {"r²SCAN+rVV10": 6.23, "HSE06-D3(BJ)": 6.76}}]}, "structures": {"about": "Positions in Å of the reacting groups and the atoms that hold them, with the vacuum along +z. The slab is periodic in its plane, so two bonded atoms may be printed a cell apart. The minima and saddles are r²SCAN+rVV10's.", "the path's start": "N151 0.21 5.20 14.52; Hf159 0.05 4.63 16.51; N161 0.40 2.68 17.21; C169 -2.37 6.55 17.21; N170 -1.16 5.89 17.66; C171 -0.75 6.47 18.92; H172 -2.62 6.28 16.18; H173 -2.25 7.65 17.24; H174 -3.24 6.32 17.84; H175 0.11 5.93 19.34; H176 -0.47 7.53 18.83; H177 -1.56 6.43 19.67; N179 1.83 5.32 17.32; N187 -2.12 3.77 15.89; H188 -2.69 3.63 16.73; H189 -2.69 4.38 15.29; H190 -2.09 2.88 15.39; N191 -3.18 3.73 18.80; H192 -2.40 4.37 18.70; H193 -3.94 4.23 19.25; H194 -2.89 3.01 19.46", "the saddle": "N151 0.24 5.21 14.53; Hf159 0.06 4.55 16.47; N161 0.64 2.67 17.13; C169 -1.80 6.82 17.03; N170 -1.28 5.73 17.86; C171 -0.80 6.26 19.13; H172 -2.22 6.43 16.10; H173 -1.01 7.53 16.78; H174 -2.60 7.37 17.55; H175 -0.45 5.45 19.76; H176 0.02 6.97 18.97; H177 -1.61 6.78 19.66; N179 1.73 5.46 17.34; N187 -2.03 3.76 16.00; H188 -2.72 3.72 17.04; H189 -2.59 4.37 15.41; H190 -2.07 2.86 15.51; N191 -3.25 4.06 18.25; H192 -2.20 5.04 18.13; H193 -4.22 4.35 18.26; H194 -3.14 3.38 19.00", "the path's end": "N151 0.25 5.17 14.53; Hf159 0.05 4.49 16.47; N161 0.79 2.64 17.06; C169 -1.75 6.92 16.90; N170 -1.29 5.88 17.84; C171 -0.77 6.51 19.06; H172 -2.24 6.46 16.04; H173 -0.89 7.50 16.55; H174 -2.46 7.61 17.39; H175 -0.45 5.74 19.76; H176 0.09 7.13 18.81; H177 -1.54 7.12 19.53; N179 1.67 5.49 17.39; N187 -1.94 3.75 16.23; H188 -2.94 3.48 18.06; H189 -2.74 4.35 16.04; H190 -2.05 2.98 15.57; N191 -3.32 3.95 18.90; H192 -2.09 5.31 18.13; H193 -4.33 3.94 18.84; H194 -3.07 3.39 19.71"}, "run_times": ["search for the lowest product with the learned potential PET-MAD and D3(BJ), 2 runs (194 to 196 atoms): 954 to 1,055 s each on 16 vCPUs (AMD EPYC).", "first guesses at the step's saddles with the learned potential PET-MAD and D3(BJ), 2 runs (194 to 196 atoms): 984 to 1,481 s each on 16 vCPUs (AMD EPYC).", "relaxations with a learned potential, and not DFT, 3 runs (180 to 194 atoms): 47 to 75 s each on one shared H100.", "checks of the proposed structures with the learned potential PET-MAD and D3(BJ), 3 runs (194 to 196 atoms): 86 to 624 s each on 8 vCPUs (AMD EPYC, Intel Xeon).", "r²SCAN+rVV10 relaxation in our DFT code, with the learned potential PET-MAD choosing the steps, 15 runs (159 to 194 atoms): 33 to 218 s each on 16 vCPUs (AMD EPYC, Intel Xeon).", "r²SCAN+rVV10 single point in our DFT code, with a search for lower electronic states, 18 runs (159 to 194 atoms): 46 to 346 s each on 16 vCPUs (AMD EPYC, Intel Xeon).", "r²SCAN+rVV10 relaxation of a molecule in our DFT code, with the learned potential PET-MAD choosing the steps (37 atoms): 147 s on 16 vCPUs (AMD EPYC).", "r²SCAN+rVV10 single point of a molecule in our DFT code, with a search for lower electronic states (37 atoms): 45 s on 16 vCPUs (AMD EPYC).", "search for the step's paths with the learned potential PET-MAD and D3(BJ) (194 atoms): 14,771 s on 16 vCPUs (AMD EPYC).", "searches for saddles and their ends with a learned potential, and not DFT, 3 runs (194 atoms): 39 to 519 s each on one shared H100.", "turning groups about their bonds, with no energies: 4 s on 4 vCPUs (Intel Xeon).", "r²SCAN+rVV10 relaxation of a molecule in our DFT code, with the learned potential PET-MAD choosing the steps, 4 runs (4 to 10 atoms): 14 to 33 s each on 8 vCPUs (AMD EPYC).", "r²SCAN+rVV10 single point of a molecule in our DFT code, with a search for lower electronic states, 4 runs (4 to 10 atoms): 14 to 36 s each on 8 vCPUs (AMD EPYC, Intel Xeon).", "r²SCAN+rVV10 search for saddles and their ends in our DFT code, with the learned potential PET-MAD choosing the steps (194 atoms): 1,559 s on 16 vCPUs (AMD EPYC).", "rev-vdW-DF2 single point in our DFT code, with a search for lower electronic states, 2 runs (180 to 186 atoms): 80 to 95 s each on 16 vCPUs (AMD EPYC, Intel Xeon).", "RPBE single point in our DFT code, with a search for lower electronic states, 2 runs (180 to 186 atoms): 48 to 64 s each on 16 vCPUs (AMD EPYC).", "HSE06-D3(BJ) single point in our DFT code, with a search for lower electronic states, 2 runs (180 to 186 atoms): 17 to 19 s each on one H200.", "ωB97M-V single point in our DFT code, with a search for lower electronic states, 2 runs (180 to 186 atoms): 31 to 47 s each on one H200.", "rev-vdW-DF2 single point of a molecule in our DFT code, with a search for lower electronic states, 3 runs (4 to 10 atoms): 11 to 22 s each on 8 vCPUs (AMD EPYC).", "RPBE single point of a molecule in our DFT code, with a search for lower electronic states, 3 runs (4 to 10 atoms): 7 to 12 s each on 8 vCPUs (AMD EPYC, Intel Xeon).", "HSE06-D3(BJ) single point of a molecule in our DFT code, with a search for lower electronic states, 3 runs (4 to 10 atoms): 15 to 24 s each on 8 vCPUs (AMD EPYC).", "ωB97M-V single point of a molecule in our DFT code, with a search for lower electronic states, 3 runs (4 to 10 atoms): 38 to 66 s each on 8 vCPUs (AMD EPYC).", "rev-vdW-DF2 single points on 4 structures in our DFT code, with a search for lower electronic states (194 atoms): 226 s on 16 vCPUs (AMD EPYC).", "RPBE single points on 4 structures in our DFT code, with a search for lower electronic states (194 atoms): 127 s on 16 vCPUs (AMD EPYC).", "HSE06-D3(BJ) single points on 4 structures in our DFT code, with a search for lower electronic states (194 atoms): 56 s on one H200.", "ωB97M-V single points on 4 structures in our DFT code, with a search for lower electronic states (194 atoms): 101 s on one H200.", "r²SCAN+rVV10 force constants by finite differences in our DFT code, 5 runs (180 to 194 atoms): 640 to 1,913 s each on 16 vCPUs (AMD EPYC, Intel Xeon).", "r²SCAN+rVV10 force constants by finite differences in our DFT code, 3 runs (4 to 10 atoms): 47 to 99 s each on 8 vCPUs (AMD EPYC)."]}